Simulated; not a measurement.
{"property": "binding energies and charge levels of a defect pair", "host": "hexagonal La₂O₃", "formula": "La2O3", "space_group": "P-3m1", "defect": "N on a site of O next to an interstitial H", "symbol": "N_O–H_i", "method": "The defects' values and the gaps are calculated by DFT, and not measured. The main ones are the hybrid HSE06's, with PBE0's and r²SCAN's beside them where those were obtained. The program is the DFT code, a plane-wave PAW code, at 420 eV, with one mean-value k-point in each supercell. In every functional the cell is held at r²SCAN's lattice, and the host's sites and the distances between them are r²SCAN's. At each charge r²SCAN relaxed many starts in the small cell (sites, bonds made or broken, spins and random moves), and the best of those in the main cell. HSE06 then relaxed the best few at the charges that might be stable, with further starts where a carrier might settle on one atom. PBE0, whose gap is wider, relaxed HSE06's lowest states again. Charged cells have Kumagai and Oba's correction (Phys. Rev. B 89, 195205), by our own code, with the static permittivity. Band edges are the perfect crystal's in the same functional, a hybrid's from a coarse mesh plus r²SCAN's change to a fine one, and they aren't shifted to the measured gap. As a check of the size, r²SCAN's lowest structures were relaxed again in the large cell. There is no spin–orbit coupling, dispersion term or vibrational energy. Each run's spin is collinear and fixed. Open shells with no net spin were tried only on dangling bonds in a covalent crystal, or where some moments had turned over by themselves. Holes on separate anions were mostly tried only with parallel spins, so their net spin is undecided.", "known_error": "Against 60 measured levels of pairs, most of them in Si and none a deep one in an oxide, this method's HSE06 missed by 0.09 eV on average and by at most 0.42, so close levels or spins may be in the wrong order, and 14 of the 60 came out metastable or at or beyond a band's edge. Against 18 measured binding energies HSE06 missed by 0.21 eV on average and by at most 0.74, nearly always binding too strongly. Other functionals' values weren't checked against measurements. Levels in wide-gap oxides and nitrides are probably less sure, since they move with the share of exact exchange. The large cell moved about 95% of r²SCAN's levels and bindings by 0.09 eV or less, though it tends to move a layered host's further. Searching 61 defects again, with three times the random moves, found a lower state in HSE06 for 5 of them, by 0.2 to 0.5 eV, and at 7 of 183 stable charges.", "definitions": "The two parts are nearest neighbours of their kinds of site, and an interstitial lies beside its partner or on an atom beside it. A binding energy is the separate parts' energy less the pair's, so it's positive where they attract. At a fixed charge the parts share it in the cheapest way that their counted states allow, which may leave a hole (h⁺) or an electron (e⁻) to the crystal. At a given Fermi level each has its own stable charge, and electrons come and go at that level. A neutral defect is the lowest of its neutral state and its charged ones with their carriers given to the crystal, at the band's edge or self-trapped. Each charge has the lowest sites, shape and spin that were found for it, so a level may join states on unlike sites. Levels are thermodynamic. Stable charges, structures and unlabelled values are HSE06's. A level at or just beyond an edge is of a localised state, and may lie inside the real gap, above all where HSE06's is too narrow. Another functional's values are for the same charges, from its own valence band, and may lie outside its own gap. They're left out where no such state was obtained in it, or its lowest isn't counted. A state isn't counted if a carrier has over 30% of its weight spread on the far half of the atoms, so shallow, hydrogen-like levels are missing, and such a donor or acceptor shows as charged across the gap. Nor is one in which the host breaks down at an extreme charge, by joining its anions with more holes than the parts bring or by further atoms leaving their sites, though most that have a milder charge's shape do count, as do most pairs with v_O at +2. Such states weren't searched in full. A state's energy is its cell's less the perfect cell's, with its electrons exchanged at the valence band's top and no reservoir for its atoms. Its nearest atoms are in Å from its middle. An atom's moment is the spin in its share of the cell, which can be a neighbour's dangling bond's. A small v is a vacancy.", "notes_with_values_in_HSE06_unless_they_name_another_method": ["Some of these results are doubtful; see the notes after them."], "band_gap_eV": {"HSE06": 5.31, "PBE0": 6.05, "r2SCAN": 4.23}, "binding_energies": {"at_fixed_charge": [{"reaction": "N_O(+5) + H_i(+1) → N_O–H_i(+6)", "binding_eV": {"HSE06": -0.45, "PBE0": -0.46, "r2SCAN": -0.41, "r2SCAN_in_the_large_cell": -0.53}}, {"reaction": "N_O(+4) + H_i(+1) → N_O–H_i(+5)", "binding_eV": {"HSE06": -0.29, "PBE0": -0.3, "r2SCAN": -0.37, "r2SCAN_in_the_large_cell": -0.36}}, {"reaction": "N_O(+1) + H_i(+1) → N_O–H_i(+2)", "binding_eV": {"HSE06": 0.52, "PBE0": 0.54, "r2SCAN": 0.53, "r2SCAN_in_the_large_cell": 0.54}}, {"reaction": "N_O(-1) + H_i(+1) → N_O–H_i(0)", "binding_eV": {"HSE06": 1.48, "PBE0": 1.51, "r2SCAN": 1.51, "r2SCAN_in_the_large_cell": 1.51}}, {"reaction": "N_O(-1) + H_i(-1) → N_O–H_i(-2)", "binding_eV": {"HSE06": -0.05, "PBE0": -0.04, "r2SCAN": -0.08, "r2SCAN_in_the_large_cell": -0.07}}], "by_fermi_level_in_HSE06": [{"fermi_level": "the host's own trapped hole's", "reaction": "N_O(+7) + H_i(+1) + 2 e⁻ → N_O–H_i(+6)", "binding_eV": {"HSE06": -1.09}}, {"fermi_level": "mid-gap", "reaction": "N_O(-1) + H_i(+1) → N_O–H_i(0)", "binding_eV": {"HSE06": 1.48}}, {"fermi_level": "the conduction band's bottom", "reaction": "N_O(-1) + H_i(-1) → N_O–H_i(-2)", "binding_eV": {"HSE06": -0.05}}], "between_neutral_defects_in_HSE06": {"binding_eV": {"HSE06": 4.13}, "with_their_carriers_in_the_crystal": []}}, "stable_charges_in_HSE06": [6, 5, 2, 0, -2], "charge_transition_levels": [{"transition": "(+6/+5)", "above_valence_band_eV": {"HSE06": 0.92, "PBE0": 1.28, "r2SCAN": 0.26, "r2SCAN_in_the_large_cell": 0.25}, "below_conduction_band_in_HSE06_eV": 4.39}, {"transition": "(+5/+2)", "above_valence_band_eV": {"HSE06": 1.53, "PBE0": 1.9, "r2SCAN": 0.73, "r2SCAN_in_the_large_cell": 0.69}, "below_conduction_band_in_HSE06_eV": 3.78}, {"transition": "(+2/0)", "above_valence_band_eV": {"HSE06": 1.56, "PBE0": 1.93, "r2SCAN": 0.73, "r2SCAN_in_the_large_cell": 0.75}, "below_conduction_band_in_HSE06_eV": 3.75}, {"transition": "(0/-2)", "above_valence_band_eV": {"HSE06": 4.11, "PBE0": 4.49, "r2SCAN": 3.34, "r2SCAN_in_the_large_cell": 3.35}, "below_conduction_band_in_HSE06_eV": 1.2}], "levels_of_metastable_charges_between": [{"transition": "(+5/+4)", "above_valence_band_eV": {"HSE06": 1.71, "r2SCAN": 0.84}, "below_conduction_band_in_HSE06_eV": 3.59}, {"transition": "(+4/+3)", "above_valence_band_eV": {"HSE06": 1.46, "r2SCAN": 0.69}, "below_conduction_band_in_HSE06_eV": 3.85}, {"transition": "(+3/+2)", "above_valence_band_eV": {"HSE06": 1.42, "r2SCAN": 0.66}, "below_conduction_band_in_HSE06_eV": 3.89}, {"transition": "(+2/+1)", "above_valence_band_eV": {"HSE06": 2.04, "r2SCAN": 0.98}, "below_conduction_band_in_HSE06_eV": 3.27}, {"transition": "(+1/0)", "above_valence_band_eV": {"HSE06": 1.08, "r2SCAN": 0.47}, "below_conduction_band_in_HSE06_eV": 4.22}, {"transition": "(0/-1)", "above_valence_band_eV": {"HSE06": 4.96, "r2SCAN": 4.13}, "below_conduction_band_in_HSE06_eV": 0.35}, {"transition": "(-1/-2)", "above_valence_band_eV": {"HSE06": 3.26, "r2SCAN": 2.55}, "below_conduction_band_in_HSE06_eV": 2.05}], "parts_alone": {"N_O": {"stable_charges_in_HSE06": [7, 5, 4, 2, 0, -1], "charge_transition_levels": [{"transition": "(+7/+5)", "above_valence_band_eV": {"HSE06": 0.6, "PBE0": 0.96, "r2SCAN": -0.38, "r2SCAN_in_the_large_cell": -0.58}, "below_conduction_band_in_HSE06_eV": 4.71}, {"transition": "(+5/+4)", "above_valence_band_eV": {"HSE06": 1.08, "PBE0": 1.44, "r2SCAN": 0.3, "r2SCAN_in_the_large_cell": 0.41}, "below_conduction_band_in_HSE06_eV": 4.23}, {"transition": "(+4/+2)", "above_valence_band_eV": {"HSE06": 1.66, "PBE0": 2.04, "r2SCAN": 0.88, "r2SCAN_in_the_large_cell": 0.85}, "below_conduction_band_in_HSE06_eV": 3.64}, {"transition": "(+2/0)", "above_valence_band_eV": {"HSE06": 1.93, "PBE0": 2.3, "r2SCAN": 1.1, "r2SCAN_in_the_large_cell": 1.09}, "below_conduction_band_in_HSE06_eV": 3.38}, {"transition": "(0/-1)", "above_valence_band_eV": {"HSE06": 2.31, "PBE0": 2.71, "r2SCAN": 1.57, "r2SCAN_in_the_large_cell": 1.58}, "below_conduction_band_in_HSE06_eV": 3.0}], "levels_of_metastable_charges_between": [{"transition": "(+7/+6)", "above_valence_band_eV": {"HSE06": 0.89, "PBE0": 1.26}, "below_conduction_band_in_HSE06_eV": 4.42}, {"transition": "(+6/+5)", "above_valence_band_eV": {"HSE06": 0.31, "PBE0": 0.66}, "below_conduction_band_in_HSE06_eV": 5.0}, {"transition": "(+4/+3)", "above_valence_band_eV": {"HSE06": 1.72, "PBE0": 2.1, "r2SCAN": 0.91, "r2SCAN_in_the_large_cell": 0.77}, "below_conduction_band_in_HSE06_eV": 3.58}, {"transition": "(+3/+2)", "above_valence_band_eV": {"HSE06": 1.6, "PBE0": 1.98, "r2SCAN": 0.84, "r2SCAN_in_the_large_cell": 0.92}, "below_conduction_band_in_HSE06_eV": 3.7}, {"transition": "(+2/+1)", "above_valence_band_eV": {"HSE06": 2.08, "PBE0": 2.47, "r2SCAN": 1.34, "r2SCAN_in_the_large_cell": 1.29}, "below_conduction_band_in_HSE06_eV": 3.22}, {"transition": "(+1/0)", "above_valence_band_eV": {"HSE06": 1.77, "PBE0": 2.13, "r2SCAN": 0.86, "r2SCAN_in_the_large_cell": 0.89}, "below_conduction_band_in_HSE06_eV": 3.54}]}, "H_i": {"stable_charges_in_HSE06": [1, -1], "charge_transition_levels": [{"transition": "(+1/-1)", "above_valence_band_eV": {"HSE06": 3.34, "PBE0": 3.72, "r2SCAN": 2.55, "r2SCAN_in_the_large_cell": 2.55}, "below_conduction_band_in_HSE06_eV": 1.97}], "levels_of_metastable_charges_between": [{"transition": "(+1/0)", "above_valence_band_eV": {"HSE06": 4.95, "r2SCAN": 3.93}, "below_conduction_band_in_HSE06_eV": 0.35}, {"transition": "(0/-1)", "above_valence_band_eV": {"HSE06": 1.73, "r2SCAN": 1.16}, "below_conduction_band_in_HSE06_eV": 3.58}]}}, "states": [{"method": "HSE06", "charge": 6, "stable_for_fermi_levels_eV": [0.0, 0.92], "net_spin_μB": 0, "structure": "One O lies between the sites, with 1 N at 1.24 Å, 1 O at 2.10 Å and 3 La at 2.56 to 2.99 Å. One O lies between the sites, with 1 N at 1.24 Å, 1 O at 2.10 Å and 3 La at 2.56 to 2.99 Å. One H lies between the sites, with 1 O at 0.96 Å. One N lies between the sites, with 2 O at 1.24 Å and 3 La at 2.79 to 2.83 Å. A 4-fold site of O is empty, 1.06 Å from the O, 3.07 Å from the O and 3.72 Å from the H. A 4-fold site of O is empty, 3.07 Å from the O, 1.07 Å from the O and 3.72 Å from the H. A 4-fold site of O is empty, 1.91 Å from the O, 1.91 Å from the O and 5.25 Å from the H. Of the host's other atoms, these have drawn together: La–O from 3.67 to 2.55 Å.", "energy_eV": {"HSE06": 159.788}, "of_which_Kumagai_Oba_correction_eV": 2.005, "nearest_atoms": ["O 1.05 -0.08 -0.37", "O -1.05 -0.08 -0.37", "H 0.00 1.22 3.10", "N 0.00 -0.24 -1.01", "O 0.00 1.20 2.14", "La 0.00 -3.38 -2.36", "La 2.01 2.50 0.81", "La -2.01 2.50 0.81", "O 0.00 -1.05 4.11", "La -4.05 -1.08 0.83", "La 4.05 -1.08 0.83", "O -1.88 2.31 4.45", "O 1.88 2.31 4.45", "La 0.00 -1.38 1.58", "La 0.00 3.67 3.88", "La -2.14 0.03 3.93", "La 2.14 0.03 3.93", "La 2.17 0.21 -2.72", "La -2.17 0.21 -2.72", "O 3.60 1.04 2.12", "O -3.60 1.05 2.12", "O 0.00 -3.13 0.11", "O -3.85 -0.93 -1.56", "O 3.85 -0.93 -1.56", "O -2.04 2.29 -1.59", "O 2.04 2.29 -1.59"], "next_state_found": {"method": "HSE06", "higher_by_eV": {"HSE06": 0.08}, "net_spin_μB": 0, "structure": "One O lies between the sites, with 1 N at 1.24 Å, 1 O at 2.10 Å, 1 H at 2.40 Å and 3 La at 2.59 to 3.02 Å. One O lies between the sites, with 1 N at 1.24 Å, 1 O at 2.10 Å, 1 H at 2.42 Å and 3 La at 2.60 to 3.02 Å. One N lies between the sites, with 2 O at 1.24 Å and 3 La at 2.81 to 2.85 Å. One H lies between the sites, with 1 O at 0.96 Å. A 4-fold site of O is empty, 1.96 Å from the O, 1.97 Å from the O and 1.08 Å from the N. A 4-fold site of O is empty, 1.06 Å from the O, 3.08 Å from the O and 2.30 Å from the N. A 4-fold site of O is empty, 3.04 Å from the O, 1.02 Å from the O and 2.26 Å from the N. Of the host's other atoms, these have drawn together: O–La from 3.67 to 2.64 Å."}}, {"method": "HSE06", "charge": 5, "stable_for_fermi_levels_eV": [0.92, 1.53], "net_spin_μB": 1, "structure": "One N lies between the sites, with 2 O at 1.34 Å and 3 La at 2.70 to 2.71 Å. One H lies between the sites, with 1 O at 0.96 Å. A 4-fold site of O is empty, 1.20 Å from the N and 3.71 Å from the H. Those two atoms are 2.57 Å apart. Of the host's other atoms, these have drawn together: O–La from 3.67 to 2.79 Å. Of the host's other atoms, these have drawn apart: O–La from 2.37 to 3.33 Å and La–O from 2.37 to 3.25 Å. Its largest moments, in μB, are 0.58 on N, 0.19 on O and 0.18 on O.", "energy_eV": {"HSE06": 160.704}, "of_which_Kumagai_Oba_correction_eV": 1.383, "nearest_atoms": ["N 0.09 -0.07 0.49", "H -0.97 0.57 -1.76", "O -1.09 0.63 -2.72", "O -0.66 -0.92 -0.23", "O 0.42 1.02 -0.23", "La 2.92 -1.67 1.96", "La 1.26 -0.71 -1.86", "La 0.83 1.91 2.19", "La -1.17 3.08 -1.14", "La -3.24 -0.52 -1.14", "La -1.24 -1.68 2.21", "O -3.02 1.75 -0.52", "O 2.79 -1.59 -0.50", "O 0.87 -2.52 3.27", "O 2.64 0.57 3.27", "O -1.07 0.62 3.40", "O -3.11 -0.56 1.26", "O -1.07 2.98 1.26", "La -1.12 -1.68 -4.28", "La 0.93 1.87 -4.27", "La -3.12 1.78 -4.22", "O 0.95 -0.50 -4.63", "O 0.85 3.68 -2.49", "O -2.77 -2.57 -2.48", "La 0.88 -0.53 5.00"], "next_state_found": {"method": "HSE06", "higher_by_eV": {"HSE06": 0.07}, "net_spin_μB": 1, "structure": "One H lies between the sites, with 1 O at 0.96 Å. One N lies between the sites, with 2 O at 1.34 to 1.35 Å and 3 La at 2.69 Å. A 4-fold site of O is empty, 5.33 Å from the H and 1.07 Å from the N. Those two atoms are 4.38 Å apart. Of the host's other atoms, these have drawn together: La–O from 3.67 to 2.66 Å. Of the host's other atoms, these have drawn apart: La–O from 2.37 to 3.28 Å and La–O from 2.37 to 3.30 Å. Its largest moments, in μB, are 0.58 on N, 0.19 on O and 0.19 on O."}}, {"method": "HSE06", "charge": 4, "stable_for_fermi_levels_eV": null, "net_spin_μB": 2, "structure": "One O lies between the sites, with 1 N at 1.24 Å, 3 La at 2.49 to 2.71 Å, 4 O at 2.85 to 3.18 Å and 1 H at 2.87 Å. One H lies between the sites, with 1 O at 0.99 Å. One N lies on a 6-fold site of O, with 1 O at 1.24 Å and 6 La at 2.75 to 3.09 Å. A 4-fold site of O is empty, 2.01 Å from the O, 3.27 Å from the H and 3.22 Å from the N. Of the host's other atoms, these have drawn together: La–O from 3.67 to 2.86 Å. Of the host's other atoms, these have drawn apart: La–O from 2.45 to 3.44 Å. Its largest moments, in μB, are 1.27 on N and 0.54 on O.", "energy_eV": {"HSE06": 162.418}, "of_which_Kumagai_Oba_correction_eV": 1.104}, {"method": "HSE06", "charge": 3, "stable_for_fermi_levels_eV": null, "net_spin_μB": 1, "structure": "One O lies between the sites, with 1 N at 1.36 Å, 3 La at 2.38 to 2.60 Å, 1 H at 2.72 Å and 2 O at 3.00 to 3.03 Å. One H lies between the sites, with 1 O at 0.97 Å. One N lies on a 6-fold site of O, with 1 O at 1.36 Å and 6 La at 2.75 to 2.95 Å. A 4-fold site of O is empty, 1.76 Å from the O, 3.36 Å from the H and 3.01 Å from the N. Its largest moments, in μB, are 0.71 on N and 0.21 on O.", "energy_eV": {"HSE06": 163.877}, "of_which_Kumagai_Oba_correction_eV": 0.639}, {"method": "HSE06", "charge": 2, "stable_for_fermi_levels_eV": [1.53, 1.56], "net_spin_μB": 0, "structure": "One O lies between the sites, with 1 N at 1.45 Å, 1 H at 1.96 Å, 3 La at 2.36 to 2.51 Å and 2 O at 3.04 Å. One N lies on a 6-fold site of O, with 1 H at 1.02 Å, 1 O at 1.45 Å and 6 La at 2.68 to 3.01 Å. One H lies between the sites, with 1 N at 1.02 Å and 1 O at 1.96 Å. A 4-fold site of O is empty, 1.80 Å from the O, 3.10 Å from the N and 3.76 Å from the H.", "energy_eV": {"HSE06": 165.297}, "of_which_Kumagai_Oba_correction_eV": 0.311, "nearest_atoms": ["O 0.00 0.39 -0.14", "N 0.00 -0.95 0.40", "H 0.00 -0.81 1.41", "La -2.21 0.13 -0.93", "La 2.21 0.13 -0.93", "La 0.00 1.54 2.09", "O -1.94 0.23 2.60", "O 1.94 0.23 2.60", "La 0.00 3.78 -0.89", "O 0.00 -3.08 2.59", "La -2.11 -2.11 2.06", "La 2.11 -2.11 2.06", "O 0.00 3.46 -3.26", "La 0.00 -3.19 -1.07", "La 0.00 1.36 -4.34", "O 1.86 0.32 -3.29", "O -1.86 0.32 -3.29", "O 1.96 2.64 0.46", "O -1.96 2.64 0.46", "O -2.01 -2.08 -1.69", "O 2.01 -2.08 -1.69", "O 0.00 1.39 4.52"], "next_state_found": {"method": "HSE06", "higher_by_eV": {"HSE06": 0.15}, "net_spin_μB": 0, "structure": "One H lies between the sites, with 1 N at 1.02 Å and 1 O at 1.96 Å. One N lies between the sites, with 1 H at 1.02 Å, 1 O at 1.45 Å and 3 La at 2.40 to 2.84 Å. A 4-fold site of O is empty, 2.08 Å from the H and 1.28 Å from the N. Those two atoms are 1.02 Å apart."}}, {"method": "HSE06", "charge": 1, "stable_for_fermi_levels_eV": null, "net_spin_μB": 1, "structure": "One N lies on a 6-fold site of O, with 1 H at 1.02 Å, 6 La at 2.79 to 2.91 Å and 5 O at 3.03 to 3.12 Å. One H lies between the sites, with 1 N at 1.02 Å, 3 O at 2.41 to 2.54 Å and 3 La at 2.46 to 2.53 Å. Those two atoms are 1.02 Å apart. Its largest moments, in μB, are 0.79 on N.", "energy_eV": {"HSE06": 167.333}, "of_which_Kumagai_Oba_correction_eV": 0.092}, {"method": "HSE06", "charge": 0, "stable_for_fermi_levels_eV": [1.56, 4.11], "net_spin_μB": 0, "structure": "One N lies on a 6-fold site of O, with 1 H at 1.02 Å, 6 La at 2.68 to 2.89 Å and 5 O at 3.11 to 3.18 Å. One H lies between the sites, with 1 N at 1.02 Å, 3 La at 2.45 Å and 3 O at 2.55 to 2.57 Å. Those two atoms are 1.02 Å apart.", "energy_eV": {"HSE06": 168.416}, "of_which_Kumagai_Oba_correction_eV": 0, "nearest_atoms": ["N 0.00 -0.01 -0.51", "H 0.00 0.01 0.51", "La 0.00 2.38 1.11", "La -2.05 -1.19 1.12", "La 2.05 -1.19 1.12", "O -1.94 1.12 1.75", "O 1.94 1.12 1.75", "O 0.00 -2.24 1.75", "La 1.96 1.13 -1.95", "La 0.00 -2.27 -1.95", "La -1.96 1.13 -1.95", "O 1.98 -1.15 -2.62", "O -1.98 -1.15 -2.62", "O 0.00 2.29 -2.62", "O 0.00 2.31 3.54"]}, {"method": "HSE06", "charge": -1, "stable_for_fermi_levels_eV": null, "net_spin_μB": 1, "structure": "One N lies on a 6-fold site of O, with 1 H at 1.04 Å, 6 La at 2.67 to 2.83 Å and 5 O at 3.11 to 3.25 Å. One H lies between the sites, with 1 N at 1.04 Å, 3 La at 2.38 Å and 3 O at 2.64 Å. Those two atoms are 1.04 Å apart. Its largest moments, in μB, are 0.19 on H.", "energy_eV": {"HSE06": 173.371}, "of_which_Kumagai_Oba_correction_eV": 0.037}, {"method": "HSE06", "charge": -2, "stable_for_fermi_levels_eV": [4.11, 5.31], "net_spin_μB": 0, "structure": "One N lies on a 6-fold site of O, with 6 La at 2.67 to 2.69 Å, 1 H at 3.05 Å and 5 O at 3.18 to 3.24 Å. One H lies between the sites, with 6 O at 2.56 to 2.57 Å and 6 La at 2.61 to 2.67 Å. Those two atoms are 3.05 Å apart.", "energy_eV": {"HSE06": 176.627}, "of_which_Kumagai_Oba_correction_eV": 0.194, "nearest_atoms": ["N 0.00 0.00 1.53", "H 0.00 0.00 -1.53", "O 0.00 2.41 -0.64", "O 2.08 -1.20 -0.65", "O -2.08 -1.20 -0.64", "O -2.06 1.19 -2.50", "O 2.06 1.19 -2.50", "O 0.00 -2.38 -2.50", "La 1.87 1.08 -0.04", "La -1.87 1.08 -0.04", "La 0.00 -2.16 -0.04", "La 0.00 2.20 -3.03", "La -1.91 -1.10 -3.03", "La 1.91 -1.10 -3.03", "La 1.92 -1.11 3.02", "La -1.93 -1.11 3.02", "La 0.00 2.24 3.01", "O 0.00 0.00 -4.57", "O -2.00 1.16 3.71", "O 2.00 1.16 3.71", "O 0.00 -2.30 3.73"], "next_state_found": {"method": "HSE06", "higher_by_eV": {"HSE06": 0.06}, "net_spin_μB": 0, "structure": "One N lies on a 4-fold site of O, with 4 La at 2.32 to 2.40 Å and 3 O at 2.92 to 2.99 Å. One H lies between the sites, with 6 O at 2.55 to 2.57 Å and 6 La at 2.61 to 2.69 Å. Those two atoms are 4.65 Å apart."}}], "search": {"charges_tried": [-6, -5, -4, -3, -2, -1, 0, 1, 2, 3, 4, 5, 6, 7, 8], "r2SCAN_relaxations_in_the_small_cell": 1021, "r2SCAN_relaxations_in_the_main_cell": 105, "HSE06_relaxations": 47}, "host_crystal": {"lattice": "relaxed in r²SCAN", "primitive_cell_Å": ["3.9357 0.0000 0.0000", "-1.9679 3.4085 0.0000", "0.0000 0.0000 6.1240"], "atoms_Å": ["La 0.0000 2.2723 1.5072", "La 1.9679 1.1362 4.6168", "O 0.0000 0.0000 0.0000", "O 0.0000 2.2723 3.9570", "O 1.9679 1.1362 2.1670"], "static_permittivity_in_r2SCAN_xx_yy_zz": [25.8, 25.8, 26.6], "supercells": {"small": {"atoms": 70, "nearest_image_Å": 10.4}, "main": {"atoms": 120, "nearest_image_Å": 13.6, "matrix": [[2, 4, 0], [2, -2, 0], [-1, -2, -2]], "k_point": [0.397, -0.188, -0.208]}, "large": {"atoms": 240, "nearest_image_Å": 17}}}, "notes_on_the_results": {"notes_with_values_in_HSE06_unless_they_name_another_method": ["N_O–H_i(+6) has more of the host's atoms off their sites than at 0, so its further carriers may be held by the rearranged host as much as by the defect.", "N_O–H_i(+6) fits a point charge poorly, so its correction may be off by 0.3 eV, by a rough estimate.", "N_O–H_i(+5) fits a point charge poorly, so its correction may be off by 0.2 eV, by a rough estimate.", "N_O–H_i(+2) has more of the host's atoms off their sites than at 0, so its further carriers may be held by the rearranged host as much as by the defect.", "As the cell gives it, N_O–H_i would also take the charge -4 within 0.5 eV of the conduction band. That isn't counted, as those electrons may be the host's own, and so may those of any level as near to that band.", "N_O(+7) has more of the host's atoms off their sites than at -1, so its further carriers may be held by the rearranged host as much as by the defect.", "N_O(+7) moves, in r²SCAN, by +0.36 eV in the large cell, so its energy isn't converged with the size.", "N_O(+7) fits a point charge poorly, so its correction may be off by 0.3 eV, by a rough estimate.", "N_O(+5) has more of the host's atoms off their sites than at -1, so its further carriers may be held by the rearranged host as much as by the defect.", "N_O(+5) fits a point charge poorly, so its correction may be off by 0.2 eV, by a rough estimate.", "N_O(+4) fits a point charge poorly, so its correction may be off by 0.2 eV, by a rough estimate.", "N_O(+2) has more of the host's atoms off their sites than at -1, so its further carriers may be held by the rearranged host as much as by the defect.", "N_O(+1) has more of the host's atoms off their sites than at -1, so its further carriers may be held by the rearranged host as much as by the defect.", "As the cell gives it, N_O would also take the charge -2 and -3 within 0.5 eV of the conduction band. That isn't counted, as those electrons may be the host's own, and so may those of any level as near to that band.", "In HSE06 with r²SCAN's changes in the large cell added, N_O(+3) would be stable from 1.58 to 1.69 eV, so the skipping of that charge may come from the cell's size.", "As the cell gives it, H_i would also take the charge -3 within 0.5 eV of the conduction band. That isn't counted, as those electrons may be the host's own, and so may those of any level as near to that band.", "H_i(-5) has a state in which atoms of the host have left their sites to take the further electrons, which isn't counted. It would lie under the more positive charges for a Fermi level above 5.16 eV.", "H_i(-4) has a state in which atoms of the host have left their sites to take the further electrons, which isn't counted. It would lie under the more positive charges for a Fermi level above 5.14 eV.", "In HSE06 the host traps a hole by itself, 0.28 eV from the band's edge, so a further one that a defect holds no more than 0.05 eV deeper isn't counted."]}, "run_times": ["search of many r²SCAN relaxations, four at a time, in the small cell, 18 runs (70 to 71 atoms): 1,154 to 3,846 s each on 16 vCPUs (AMD EPYC, Intel Xeon).", "r²SCAN relaxation, in the main cell, 106 runs: 55 to 704 s each on 8 vCPUs (AMD EPYC, Intel Xeon).", "HSE06 band edges, in the primitive cell (5 atoms): 10 s on 32 vCPUs (AMD EPYC).", "r²SCAN band edges, in the primitive cell, 2 runs (5 atoms): 4 to 11 s each on 32 vCPUs (AMD EPYC).", "HSE06 relaxation, in the main cell, 48 runs: 6 to 38 s each on one H100.", "r²SCAN relaxation, in the large cell, 9 runs: 5 to 12 s each on one H100.", "PBE0 relaxation, in the main cell, 9 runs: 5 to 14 s each on one H100.", "PBE0 band edges, in the primitive cell (5 atoms): 8 s on 32 vCPUs (AMD EPYC)."]}